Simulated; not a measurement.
{"film": "amorphous In–Sn oxide (In:Sn = 5:1)", "defect": "a proton", "series": "Protons in whole cells of amorphous oxides, from film to film", "method": "Plane-wave PAW DFT in our DFT code, at the one k-point (¼, ¼, ¼) and at the film's own fixed lattice. r²SCAN found the structures, with the middle of a smooth cutoff at 330 eV in the searches and then at 540 eV. HSE06, DD-PBE0 and HISS are single points at those structures, at 510 eV. DD-PBE0 has 1/ε∞ = 0.242 of exact exchange, by the film's calculated ε∞, and HISS is a double range-separated hybrid. An even number of electrons was relaxed without spin, and then tested for a lower magnetic state in r²SCAN, but not in the hybrids. \"HSE06, relaxed\" has each structure converged again in HSE06. The search alone was at the k-point (½, ½, ½). A site is named by the metals about its O in the perfect film. The proton was relaxed from three starts on every O, and from more on the lower ones, with no anneal of the film. The hydride was relaxed in holes throughout the cell, and again about the lowest. A minimum or a hop wasn't kept if its atoms that move over 0.5 Å are 20 or more, and form a chain across the cell, and so join their own images. A glass can relax for good when it's disturbed. So at low or limiting minima the defect was undone and the film relaxed, and any gain of over 0.05 eV was added back there, and at each minimum that is nearer to that film than to the first. That test can miss a gain, so a low site may still owe some of its depth to one. It can also find a gain that a form hadn't taken, which puts that form too high. At −1, H was also searched throughout the cell as a hydroxyl beside two electrons that metals trap, mostly by drawing two metals together as the O between them made way, or by making room for a lone pair on any Sn, Sb or Ge. That search was at (¼, ¼, ¼), and passed over any form whose undoing left the glass itself lower. Each such form has its own correction for images. It had no hops, so how fast it arises is unknown. Hops between those minima were then tried in rounds, the likeliest to carry the flow first, by nudged elastic bands or from guessed saddles, and each saddle was converged and relaxed down both sides. It gets the lesser of their gains, and lies no lower than either. A converged elastic band also joins its own ends, at its top, and a low one that failed to was run longer, with twice the images. A band can step over a narrow saddle or a gain, or pass through a minimum or a hop that spans the cell, and so may join its ends too low. The search paired only minima whose O lie within 3.5 Å in the perfect film, and tried at most two hops between two O. But the film can shift two O together, so a last stage also allowed pairs whose O lie further apart, and any hop that was guessed to be low. It tried those that were likely to lower the way across, in up to six rounds. The long-range barrier is the top of the lowest way that was found from a site to its own periodic image, over the cell's lowest site, without the zero-point energy. The diffusivity D is that of one defect in equilibrium on the whole periodic network, as the mean of three axes. The search aims at the lowest way in any direction, so D is often that of one channel, which repeats from cell to cell. Rates are from harmonic transition-state theory with quantum modes and no thermal expansion, times Skodje and Truhlar's tunnelling factor for a parabolic barrier. A prefactor is one saddle's rate divided by exp(−barrier/kT), so it includes the zero-point energy, which the barrier leaves out. Every method's rate has r²SCAN's prefactor, in which any other mode within 15 cm⁻¹ of zero counts as 15. The modes are the whole cell's, at the search's settings. A site's share of the time includes its vibrations' free energy, and a rate from the lowest site counts only for that site's share. Only the sites and saddles that matter most were converged at 540 eV, and have their own hybrids and modes. The rest keep the search's energies, moved as those moved on average, though a hybrid can reorder them by a few tenths of an eV. A step's free energy is never taken as lower than that of either end. Where unconverged minima more than halved D in that way, the weightiest were converged too. A missed hop would make D too low, and a missed deeper site too high. A real film also has rarer and deeper sites than one cell, and other defects that trap, so fewer defects should move more slowly there. A formation energy has the Fermi level at the same method's conduction edge, with the atoms at rest, counts O from ½O₂ and H from ½H₂, and has Kumagai and Oba's correction for a charge's images, as the mean over the cell's converged structures at that charge. The level is the Fermi level at which the lowest forms that were found at the two charges tie, wherever they lie in the cell. It's counted from that edge, so one in the gap is negative. D at the edge is for the Fermi level at the conduction edge, if the proton freely becomes the cell's lowest hydride or, where that was searched, its lowest hydroxyl beside two trapped electrons, which are assumed not to move. It counts H's own three modes in each. A hydride can in fact hop, which may raise it by several decades where the (+1/−1) level is in the gap, while a lower form at −1 would lower it. A metal counts as bonded to O and to H within 2.65 and 2.45 Å for In and 2.6 and 2.35 Å for Sn. A bond to O is broken or made if it passes that by 0.15 Å on both sides.", "film's_making": "The film is modelled by 6 cubic and periodic cells of 155 atoms, with no surface and no hydrogen of their own. They're fully oxidised (In at +3, Sn at +4), so no cation dopes them, and they have no carriers. A learned potential cooled each from a melt, at 30 K/ps from 1,900 to 700 K, at no pressure. Its cations began mixed at random, and cells so small can't show whether they would separate. 3 more of this film's cells were dropped for beginning to crystallise. r²SCAN relaxed the cells to zero pressure, though a cube keeps a shear stress, mostly of 1 to 2 GPa, and aged them: it put a vacancy (neutral, and +2) or a proton at each O, or a hydride beside each metal atom, relaxed, undid that and relaxed again, and kept forms that were over 0.04 eV lower with no O–O or metal–metal bond. A wider search can still find lower ones. A sputtered or ALD film isn't made so, and its structure may differ.", "known_errors": "The following tests are of the same methods in amorphous In–Ga–Zn oxides, and not in this film. In six cells of different compositions, r²SCAN's search went on with more starts at every O and about 70% more hops, but within its limits on which minima it pairs. That moved the barrier by at most 0.04 eV (3%), and D at 300 °C by at most 0.4 of a decade. An anneal by a learned potential, of 32 ps at up to 900 K, then led to a deeper site in two, by 0.12 and 0.18 eV (9 and 15% of the barrier, and about a decade in D), or in all six, by up to 0.5, if changes that span the cell count. In 14 cells the lowest site and the two weightiest saddles were converged again in a cell eight times as large, in r²SCAN at the lower cutoff and with no new search. The heights of 27 saddles moved by 0.12 eV (root mean square; 9% of the mean barrier), and by up to 0.3, while 1 didn't converge. None of those cells was of lowered density. Some of a site's depth in a hybrid may be a gain of the film's that r²SCAN lacks. The remaining tests were of single hops in such films. At the full cutoff and with opposite finite differences, 12 hops' r²SCAN prefactors moved by 0.08 of a decade (root mean square; 20%), but the harmonic approximation itself wasn't tested. At the same structures, 31 r²SCAN barriers differed in VASP by 0.05 eV (root mean square; 6%). Against the RPA at the same structures, 36 barriers of defects with H were on average 12% lower in r²SCAN, and 7 to 8% in HSE06 and DD-PBE0, while HISS's scattered by 12%. For 24 of bare vacancies, the root mean square difference was 5% in HSE06 and DD-PBE0, 10% in r²SCAN and 14% in HISS.", "lab_check": "Nothing that this method gives for defects in this film has been checked against measurements. Against six measured amorphous oxides with Sn or Mg, HSE06's gaps were on average 31% too narrow, and HISS's and DD-PBE0's 12 and 15% off (root mean squares). What follows is of the same method in oxides of In, Ga and Zn alone. For H⁺ in crystalline In₂O₃, HSE06's diffusivity at 450 °C was 6 times the measured one, within our bar of 30 times, but its activation energy was 44% (0.21 eV) too high, which misses our bar of 25%. In amorphous InGaZnO₄, HSE06's diffusivity (a geometric mean of eight cells) was off from four measured ones by a factor of 12 (from the logarithms' root mean square), within the bar of 30, being about 12 times too low at 100 °C and 19 times too high at 400. Its activation energy was 54% (0.44 eV) over the slope through those four, which misses the bar of 25%, and the other methods' were 46 to 68% over. The search was widened after the first comparison, in which HSE06 had a factor of 14 and 61%. The four are from one study, by way of a later paper's figure, of films rich in H whose ratio we took to be 1:1:1, and don't lie on one line: deuterium's slope up to 200 °C is 0.89 eV, and H's from 300 °C is 1.29. In crystalline ZnO, where we set no bar as measured slopes disagree, HSE06's diffusivity at 300 °C was about 85 times two measured ones, which traps may lower. Models of films' anneals and transistors' drift that were built on like calculations have missed their tests against measurements.", "cell": {"name": "cell 2", "atoms": "In50 Sn10 O95", "side_Å": 12.59, "film's_density_g/cm³": 6.92, "defects_per_cm³": "5e+20"}, "search": "426 relaxations and 372 tried hops (12 of them in the last stage) gave 360 minima and 302 saddles that were kept. Of those, 6 sites and 15 tops were converged at 540 eV and kept, which in r²SCAN at 300 °C have 100% of the defect's time and 68% of the resistance. The main ones are given.", "lowest_sites": [{"site": "O 113 (In4)", "hydrogen": [{"nearest_O_Å": 0.991, "next_O_Å": 1.65, "between_those_O_Å": 2.61, "nearest_O's_metals": "In at 2.16 Å (6 O), In at 2.17 Å (7 O)", "Bader_charge_e": 0.6}], "film's_change": {"furthest_move": "In by 1.61 Å", "move_over_0.5_Å": "5 In, 7 O and 1 Sn", "bonds_broken": "10 In–O and 1 Sn–O", "bonds_made": "10 In–O and 2 Sn–O"}, "over_the_lowest_eV": {"r²SCAN": 0.0, "HSE06": 0.0, "DD-PBE0": 0.0, "HISS": 0.05, "HSE06, relaxed": 0.0}, "share_of_the_defect's_time_in_r²SCAN": {"100 °C": "98%", "400 °C": "90%"}, "notes": ["Here or in a minimum beside it the film itself has relaxed for good, for which 0.06 eV, from the search, was added to every method's energy."]}, {"site": "O 124 (In3)", "hydrogen": [{"nearest_O_Å": 1.029, "next_O_Å": 1.52, "between_those_O_Å": 2.53, "nearest_O's_metals": "In at 2.18 Å (5 O), In at 2.22 Å (5 O), In at 2.32 Å (6 O)", "Bader_charge_e": 0.63}], "film's_change": {"furthest_move": "O by 0.90 Å", "move_over_0.5_Å": "4 O and 3 In", "bonds_broken": "4 In–O", "bonds_made": "4 In–O"}, "over_the_lowest_eV": {"r²SCAN": 0.09, "HSE06": 0.04, "DD-PBE0": 0.04, "HISS": 0.09, "HSE06, relaxed": 0.04}, "share_of_the_defect's_time_in_r²SCAN": {"100 °C": "1%", "400 °C": "3%"}}, {"site": "O 102 (In2Sn)", "hydrogen": [{"nearest_O_Å": 0.99, "next_O_Å": 1.7, "between_those_O_Å": 2.66, "nearest_O's_metals": "Sn at 2.15 Å (6 O), In at 2.29 Å (6 O), In at 2.39 Å (6 O)", "Bader_charge_e": 0.62}], "film's_change": {"furthest_move": "O by 0.40 Å", "bonds_broken": "1 In–O"}, "over_the_lowest_eV": {"r²SCAN": 0.19, "HSE06": 0.06, "DD-PBE0": 0.07, "HISS": 0.0, "HSE06, relaxed": 0.06}, "share_of_the_defect's_time_in_r²SCAN": {"100 °C": "0%", "400 °C": "0%"}}], "lowest_way_across_in_r²SCAN": {"steps": 30, "sites": "O 125 (In4), O 83 (In2Sn), O 82 (In4), O 124 (In3), O 140 (In3), O 63 (In3Sn), O 129 (In3), O 146 (In4), O 98 (In3Sn), O 107 (In3), O 87 (In3), O 84 (In3), O 87 (In3), O 71 (In2Sn), O 95 (In2Sn), O 125 (In4)"}, "limiting_steps": [{"step": "the proton moves to another O, with its O–H bond whole at the top", "top": "a saddle", "sites": ["In3", "In3Sn"], "H_moves_Å": 2.78, "film's_change": {"furthest_move": "O by 0.36 Å"}, "hydrogen": [{"nearest_O_Å": 0.961, "next_O_Å": 2.4, "between_those_O_Å": 2.84, "nearest_O's_metals": "Sn at 2.04 Å (6 O), In at 2.28 Å (6 O), In at 2.40 Å (6 O)", "Bader_charge_e": 0.55}], "atoms_within_3.5_Å_of_the_moving_H_xyz": "H 0.00 0.00 0.00; O -0.10 0.27 0.92; In 0.07 0.30 -2.29; O -1.26 1.53 -1.34; Sn 0.83 -1.22 1.97; O -0.11 -1.86 -1.65; In -2.01 1.48 0.62; O 1.59 2.12 -0.37; O -2.81 -0.46 0.24; O 2.03 -2.00 0.52; In 1.10 2.17 1.78; O -0.43 -2.77 1.42; O 2.12 -0.30 -2.34; O 2.29 0.31 2.27; O -1.21 -0.84 3.12; O -0.77 3.15 1.23", "imaginary_wavenumber_cm⁻¹": 383, "over_the_lowest_site_eV": {"r²SCAN": 1.37, "HSE06": 1.31, "DD-PBE0": 1.31, "HISS": 1.34, "HSE06, relaxed": 1.3}, "prefactor_from_r²SCAN's_lowest_site_THz": {"100 °C": 0.72, "200 °C": 0.75, "300 °C": 0.79, "400 °C": 0.83}, "share_of_the_network's_resistance_in_r²SCAN": {"100 °C": "44%", "400 °C": "31%"}}, {"step": "the proton turns on its O", "top": "a saddle", "sites": ["In2Sn"], "H_moves_Å": 1.25, "film's_change": {"furthest_move": "In by 1.03 Å", "move_over_0.5_Å": "1 In and 2 O", "bonds_broken": "3 In–O", "bonds_made": "1 In–O and 1 Sn–O"}, "hydrogen": [{"nearest_O_Å": 0.994, "next_O_Å": 1.68, "between_those_O_Å": 2.62, "nearest_O's_metals": "In at 2.10 Å (5 O), Sn at 2.19 Å (6 O), In at 2.29 Å (6 O)", "Bader_charge_e": 0.61}], "atoms_within_3.5_Å_of_the_moving_H_xyz": "H 0.00 0.00 0.00; O -0.34 0.28 -0.89; O 1.06 -0.67 1.11; O -0.81 1.38 1.71; In 1.83 -0.13 -1.49; In -0.78 -0.87 2.16; O -1.39 -2.08 0.39; Sn -1.45 -1.49 -1.55; In -1.05 2.25 -1.00; In 1.30 1.37 1.90; O 2.42 1.41 -0.08; O 0.55 -1.80 -2.10", "imaginary_wavenumber_cm⁻¹": 65, "over_the_lowest_site_eV": {"r²SCAN": 1.34, "HSE06": 1.24, "DD-PBE0": 1.24, "HISS": 1.24, "HSE06, relaxed": 1.22}, "prefactor_from_r²SCAN's_lowest_site_THz": {"100 °C": 0.8, "200 °C": 0.91, "300 °C": 0.97, "400 °C": 1.0}, "share_of_the_network's_resistance_in_r²SCAN": {"100 °C": "14%", "400 °C": "8%"}}, {"step": "the proton moves to another O", "top": "a saddle", "sites": ["In2Sn", "InSn2"], "H_moves_Å": 1.08, "film's_change": {"furthest_move": "O by 0.38 Å"}, "hydrogen": [{"nearest_O_Å": 1.173, "next_O_Å": 1.27, "between_those_O_Å": 2.34, "nearest_O's_metals": "Sn at 2.11 Å (6 O), Sn at 2.19 Å (6 O), In at 2.24 Å (7 O)", "Bader_charge_e": 0.59}], "atoms_within_3.5_Å_of_the_moving_H_xyz": "H 0.00 0.00 0.00; O 0.32 0.91 -0.66; O -0.07 -1.26 0.13; Sn 1.45 -0.87 -1.24; In -1.81 1.59 -0.76; O -1.70 0.90 1.75; In -1.37 -1.20 1.86; O 2.80 -0.54 0.17; O -2.39 -0.38 -1.54; O 1.44 1.89 1.75; O 0.48 -0.82 2.81; Sn 1.34 2.69 -0.13; In -1.60 -2.35 -1.22; O 0.15 -1.90 -2.44; O -0.71 3.13 0.19; O 1.76 0.21 -2.88; In 2.57 -0.10 2.23; In -0.17 1.29 3.15", "imaginary_wavenumber_cm⁻¹": 921, "over_the_lowest_site_eV": {"r²SCAN": 1.46, "HSE06": 1.35, "DD-PBE0": 1.37, "HISS": 1.35, "HSE06, relaxed": 1.34}, "prefactor_from_r²SCAN's_lowest_site_THz": {"100 °C": 8.4, "200 °C": 4.1, "300 °C": 2.6, "400 °C": 2.0}, "share_of_the_network's_resistance_in_r²SCAN": {"100 °C": "0%", "400 °C": "8%"}}, {"step": "the proton turns on its O", "top": "a saddle", "sites": ["In4"], "H_moves_Å": 2.54, "film's_change": {"furthest_move": "O by 0.55 Å", "move_over_0.5_Å": "1 O", "bonds_made": "1 In–O"}, "hydrogen": [{"nearest_O_Å": 0.971, "next_O_Å": 2.29, "between_those_O_Å": 2.9, "nearest_O's_metals": "In at 2.17 Å (5 O), In at 2.18 Å (6 O)", "Bader_charge_e": 0.56}], "atoms_within_3.5_Å_of_the_moving_H_xyz": "H 0.00 0.00 0.00; O 0.37 0.65 -0.62; O -1.27 0.69 1.77; In -1.21 2.02 0.01; O -1.30 -1.95 0.21; In 0.72 -2.26 -0.36; O 1.09 -1.54 1.64; In 2.52 0.39 -0.72; Sn 0.36 -0.02 2.80; O 1.57 1.37 2.14; O 2.38 -1.63 -1.45; O -2.54 1.00 -1.95", "imaginary_wavenumber_cm⁻¹": 162, "over_the_lowest_site_eV": {"r²SCAN": 1.39, "HSE06": 1.24, "DD-PBE0": 1.25, "HISS": 1.13, "HSE06, relaxed": 1.21}, "prefactor_from_r²SCAN's_lowest_site_THz": {"100 °C": 0.35, "200 °C": 0.44, "300 °C": 0.51, "400 °C": 0.56}, "share_of_the_network's_resistance_in_r²SCAN": {"100 °C": "5%", "400 °C": "2%"}, "sets_the_barrier_in": ["r²SCAN"]}, {"step": "the proton turns on its O", "top": "a saddle", "sites": ["In4"], "H_moves_Å": 2.15, "film's_change": {"furthest_move": "O by 0.33 Å"}, "hydrogen": [{"nearest_O_Å": 0.965, "next_O_Å": 1.97, "between_those_O_Å": 2.78, "nearest_O's_metals": "In at 2.15 Å (6 O), In at 2.15 Å (5 O)", "Bader_charge_e": 0.56}], "atoms_within_3.5_Å_of_the_moving_H_xyz": "H 0.00 0.00 0.00; O 0.35 -0.38 0.82; O -1.72 0.47 -0.84; In 0.39 0.67 -2.25; In -1.58 1.46 1.07; O 1.24 2.10 -0.94; In 1.04 -2.40 0.61; In 1.94 0.30 2.08; O 2.33 -0.09 -1.76; O -0.33 -1.36 -2.76; In -2.34 -1.57 -1.55; O -2.19 -0.05 2.36; O -2.43 -2.48 0.40", "imaginary_wavenumber_cm⁻¹": 346, "over_the_lowest_site_eV": {"r²SCAN": 1.57, "HSE06": 1.44, "DD-PBE0": 1.45, "HISS": 1.41, "HSE06, relaxed": 1.43}, "prefactor_from_r²SCAN's_lowest_site_THz": {"100 °C": 0.31, "200 °C": 0.35, "300 °C": 0.38, "400 °C": 0.41}, "share_of_the_network's_resistance_in_r²SCAN": {"100 °C": "0%", "400 °C": "1%"}, "sets_the_barrier_in": ["HSE06", "DD-PBE0", "HISS", "HSE06, relaxed"]}], "long-range_barrier_eV": {"r²SCAN": 1.39, "HSE06": 1.44, "DD-PBE0": 1.45, "HISS": 1.41, "HSE06, relaxed": 1.43}, "its_range_across_methods": {"eV": 0.06, "percent_of_their_mean": 4}, "that_barrier_plus_the_lowest_site's_formation_energy_eV": {"r²SCAN": -0.62, "HSE06": -0.42, "DD-PBE0": -0.14, "HISS": -0.11, "HSE06, relaxed": -0.37}, "level_(+1/−1)_between_the_lowest_forms,_with_H⁻_alone_at_−1,_from_the_conduction_edge_eV": {"r²SCAN": 1.58, "HSE06": 1.38, "DD-PBE0": 1.11, "HISS": 0.91, "HSE06, relaxed": 1.34}, "that_level_with_the_lower_of_H⁻_and_a_hydroxyl_beside_two_trapped_electrons_eV": {"r²SCAN": 1.32, "HSE06": 1.05, "DD-PBE0": 0.78, "HISS": 0.63, "HSE06, relaxed": 1.0}, "methods_agree_on_that_one's_sign": true, "note_on_it": "In r²SCAN it rests on a shallow trap, whose electrons the band may take in a larger cell.", "diffusivity": {"100 °C": {"log10_of_D_in_cm²/s": {"r²SCAN": -21.3, "HSE06": -20.7, "DD-PBE0": -20.7, "HISS": -20.8, "HSE06, relaxed": -20.6}, "range_in_decades": 0.7, "log10_of_D_at_the_edge": "the same", "proton's_over_deuteron's_in_r²SCAN": 1.8}, "200 °C": {"log10_of_D_in_cm²/s": {"r²SCAN": -17.3, "HSE06": -16.7, "DD-PBE0": -16.7, "HISS": -16.8, "HSE06, relaxed": -16.6}, "range_in_decades": 0.7, "log10_of_D_at_the_edge": "the same", "proton's_over_deuteron's_in_r²SCAN": 1.6}, "300 °C": {"log10_of_D_in_cm²/s": {"r²SCAN": -14.7, "HSE06": -14.2, "DD-PBE0": -14.2, "HISS": -14.2, "HSE06, relaxed": -14.1}, "range_in_decades": 0.6, "log10_of_D_at_the_edge": "the same", "proton's_over_deuteron's_in_r²SCAN": 1.5}, "400 °C": {"log10_of_D_in_cm²/s": {"r²SCAN": -12.9, "HSE06": -12.4, "DD-PBE0": -12.4, "HISS": -12.4, "HSE06, relaxed": -12.3}, "range_in_decades": 0.5, "log10_of_D_at_the_edge": "the same", "proton's_over_deuteron's_in_r²SCAN": 1.5}}, "Arrhenius_fit_of_D": {"activation_energy_eV": {"r²SCAN": 1.4, "HSE06": 1.38, "DD-PBE0": 1.37, "HISS": 1.39, "HSE06, relaxed": 1.37}, "log10_of_D0_in_cm²/s": {"r²SCAN": -2.4, "HSE06": -2.0, "DD-PBE0": -2.2, "HISS": -2.0, "HSE06, relaxed": -2.1}}, "notes": ["The defect was undone at 67 minima of charge +1, and gains of up to 0.06 eV were added back at 14 of all 360.", "At 1 of the converged sites and tops the run in relaxed HSE06 failed or moved away, so the HSE06 single point stands in, plus the others' mean change on relaxing."], "run_times": ["rough r²SCAN relaxations of a search, in our DFT code, 73 runs (155 atoms): 36 to 307 s each on 4 vCPUs (AMD EPYC, AMD EPYC 9755, Intel Xeon).", "rough r²SCAN searches for saddles, from guesses or nudged elastic bands, with their descents, in our DFT code, 366 runs (156 atoms): 89 to 3,812 s each on 4 vCPUs (AMD EPYC, AMD EPYC 9755, Intel Xeon).", "rough r²SCAN nudged elastic bands with twice the images, and their saddles and descents, in our DFT code, 3 runs (156 atoms): 229 to 1,417 s each on 8 vCPUs (AMD EPYC, AMD EPYC 9755).", "r²SCAN relaxation and single point, in our DFT code, 6 runs (156 atoms): 201 to 431 s each on 8 vCPUs (AMD EPYC 9755, Intel Xeon).", "single points in HSE06, DD-PBE0, HISS, with the search for lower states, in our DFT code, 21 runs (156 atoms): 36 to 77 s each on one H100.", "HSE06 relaxation and single point, in our DFT code, 6 runs (156 atoms): 20 to 24 s each on one H100.", "the whole cell's rough r²SCAN force constants, by finite differences, in our DFT code, 21 runs (156 atoms): 106 to 169 s each on one H100.", "r²SCAN saddle search and single point, in our DFT code, 15 runs (156 atoms): 244 to 600 s each on 8 vCPUs (AMD EPYC 9755, Intel Xeon).", "HSE06 saddle search and single point, in our DFT code, 14 runs (156 atoms): 28 to 43 s each on one H100.", "the molecule H₂ in each method, in our DFT code (2 atoms): 97 s on 8 vCPUs (AMD EPYC)."]}